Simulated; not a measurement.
{"formula": "Y2RuIrGa4", "space_group": "Amm2", "property": "Mössbauer parameters", "of": {"nucleus": "193Ir"}, "method": {"name": "r²SCAN", "program": "dft", "known_error": "These runs use's own PAW data, which differ from the ground state's."}, "notes": ["Spin–orbit coupling is left out, which can move the gradients at and beside Ir. In our tests it moved some heavy elements' by next to nothing, and Bi's in Bi₂Se₃ by over half.", "Where the asymmetry is near 1, the signs and Vzz's axis say little."], "structure": {"cell": {"a": 6.721, "b": 4.276, "c": 10.151}, "sites": [["Y", "2a", 0, 0, 0], ["Y", "2b", 0.5, 0, 0.1582], ["Ru", "2a", 0, 0, 0.2822], ["Ir", "2b", 0.5, 0, 0.8735], ["Ga", "4c", 0.1939, 0, 0.7159], ["Ga", "4c", 0.3052, 0, 0.4382]], "relaxed_in": "r²SCAN", "starting_structure": "a calculated one from the Open Quantum Materials Database"}, "values": {"sites": {"Ir": {"isomer_shift_mm_per_s": 0.54, "quadrupole_splitting_mm_per_s": 2.61, "Vzz_1e21_V_per_m2": 14.8, "asymmetry": 0.97}}}, "ground_state": {"method": "r²SCAN", "program": "dft", "energy_above_hull_meV_per_atom": 54, "magnetic_order": "none"}, "notes_on_the_results": {"notes": ["The parameters are for atoms at rest. Velocities are for the γ ray of 73 keV. The splitting has the sign of eQVzz, for the ground level's tabulated quadrupole moment Q of +751 mb (Stone, IAEA, INDC(NDS)-0833, 2021).", "At Ir the asymmetry is so near 1 that the quadrupole splitting and Vzz have no sign.", "By Löwdin's projections in the DFT code, Ir's d orbitals hold 8.11 electrons, and dxy + dx²−y² − (dxz + dyz)/2 − dz² is +0.03, with z along the axis of Vzz. These counts move charge from anions to cations, so they compare only between sites with like neighbours, and to about 0.03 electron. A positive imbalance makes Vzz more positive, but uneven p orbitals, which aren't counted, often outweigh it.", "The isomer shift is against Ir metal, from the density at the nucleus by a straight line that is fitted to the measured shifts of 7 sites. So few sites make the known error itself unsure, and five of them are complex ions, which we calculated in salts of our own choice."]}, "run_times": {"this_property": ["r²SCAN single point with electric field gradients (8 atoms, 2,688 k-points): 3.3 min on 4 vCPUs (Intel Xeon).", "r²SCAN single point with electric field gradients on a coarser k-mesh as a check (8 atoms, 1,344 k-points): 1.8 min on 4 vCPUs (Intel Xeon).", "r²SCAN single point (8 atoms, 600 k-points): 49 s on 4 vCPUs (AMD EPYC).", "Together these used 24 vCPU-minutes."]}}